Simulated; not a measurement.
{"film": "amorphous In–Ga–Zn oxide (In:Ga:Zn = 1:1:2)", "defect": "one added H", "method": "Plane-wave PAW DFT in VASP 6.6.1, with the potentials In_d, Ga_d_GW, Zn, O and H, at 450 eV, in a periodic amorphous cell of about 72 metal atoms, made self-consistent at the one k-point (¼, ¼, ¼). Each run begins with a rough one in PBEsol, which in a charged cell gives a BRMIX warning, as it starts from neutral atoms. Every run is a single point at a structure that r²SCAN relaxed in our DFT code, in a cell that a learned potential had quenched. A defect's structure is a minimum from a search about one site. It needn't be the lowest there, nor its charge the stable one. The cell has one defect for about 100 O, and a uniform background cancels any charge. Its O are matched to the perfect film's by the least movement, which also names any vacant site, and a distance from the defect is from the nearest of that site and its H. r²SCAN and LAK are meta-GGAs, and HSE06 is a screened hybrid. A quadrupole coupling, as NMR sees it, is C_Q = eQV_zz/h, where V_zz is the largest principal value in size of the electric field gradient at the nucleus, with the atoms at rest and no spin. η is that tensor's asymmetry, from 0 to 1, and near 1 the sign of C_Q means little. Q is 2.85783 for ²H, −25.58 for ¹⁷O, 772 for ¹¹⁵In, 107 for ⁷¹Ga and 122 for ⁶⁷Zn, in mb (Pyykkö, Mol. Phys. 116, 1328, 2018), the last good to 8%. The cores are frozen, so their polarisation is left out. The atoms described are any H, any hydroxyl's O, the nearest metal to any H on metal and, where electrons are trapped, the nearby metal or pair of metals whose spheres gain most s electrons in r²SCAN. Beside an H, those must also match the metals that hold the electrons in our DFT code. If that leaves no O or no metal, the most changed one is added, which is that within 4 Å whose 1s level the defect moves most, up or down. In, Ga and Zn count as bonded to O within 2.65, 2.35 and 2.5 Å, and to H within 2.45, 2.2 and 2.25, and H to O within 1.3.", "film's_making": "The film is modelled by 8 cubic, periodic and stoichiometric cells of 162 atoms, with no surface and no hydrogen of their own. A learned potential cooled each from a melt, at 30 K/ps from 1,900 to 700 K, at no pressure. Most compositions were cooled more slowly, but those like this one then tend to crystallise. r²SCAN relaxed the cells to zero pressure, though a cube keeps a shear stress of about 1 GPa, and aged them: it put a vacancy (neutral, and +2) or a proton at each O, or a hydride beside each metal atom, relaxed, undid that and relaxed again, and kept any form that was over 0.04 eV lower with no O–O or metal–metal bond. A wider search can still find lower ones. A sputtered or ALD film isn't made so, and its structure may differ.", "known_errors": "Against PySCF's r²SCAN with all electrons in 11 small molecules, the gradients at In, Ga and Zn were on average 10 to 12% too small with the usual potentials, and 2 to 4% with semicore ones, which free the next s and p shells. With either they were about 4% too small at O, and 3% too large at H. In four cells of amorphous InGaZnO₄, semicore potentials raised In's by 10%, Ga's by 9% and Zn's by 4%. No value here is corrected for that. In five defects' cells with the usual potentials, a cutoff of 600 eV or four k-points moved an element's in r²SCAN by under 1% on average. No larger cell was tried, and no second code has repeated a film.", "lab_check": "Against seven measured couplings of Zn, Ga and O in crystalline oxides and hydroxides, r²SCAN's median miss was 20%, which misses our bar of 15%, LAK's 20% and HSE06's 18%. r²SCAN's were 20 to 26% too small at three Ga, 43% at the one Zn, and up to 17% too large at three O. With semicore potentials, which we tried afterwards, its median miss was 18%. We found none at In or H, or in a film.", "series": "Quadrupole couplings: added H atoms in amorphous In–Ga–Zn oxide (In:Ga:Zn = 1:1:2)", "cell": {"name": "cell 6, site 156", "atoms_with_no_defect": "In18 Ga18 Zn36 O90", "side_Å": 12.8, "film's_density_g/cm³": 5.67}, "charge": "+1", "hydrogen_is": "a hydroxyl", "atoms_within_4_Å_of_the_defect_or_described_below,_by_their_numbers_in_this_cell,_xyz_in_Å": "H 162: 0.00 0.00 0.00; O 140: 0.71 -0.58 -0.34; O 153: -1.66 0.49 1.47; O 137: -1.05 2.05 -0.67; Ga 23: 1.59 0.19 -1.83; Zn 63: 1.63 -1.61 1.20; O 156: 0.94 1.61 1.88; Zn 41: 0.44 2.77 0.36; Ga 19: -0.31 0.50 2.77; In 16: -0.73 -2.73 -1.03; O 72: 0.18 0.54 -3.01; O 147: 0.44 -1.19 2.86; Ga 21: -2.08 2.22 0.87; O 152: -2.54 -1.90 -0.30; O 109: 0.15 -3.11 0.86; Zn 42: -1.41 1.69 -2.44; O 149: 2.24 1.89 -2.19; In 11: -3.14 -1.02 1.64; O 138: 2.49 -1.34 -2.39; O 95: 3.09 -0.74 2.10; Ga 26: -0.50 -2.77 2.60; O 118: -1.06 -2.05 -3.07; O 104: 3.88 0.55 -0.63", "nuclei": [{"nucleus": "²H of atom 162", "is": "a hydroxyl's H", "neighbours_(and_how_many_O_each_metal_has)": "nearest O at 0.978 and 2.27 Å; its O has Ga at 1.90 Å (4 O), Zn at 2.07 Å (5 O)", "C_Q_MHz": {"r²SCAN": 0.261, "LAK": 0.261, "HSE06": 0.262}, "η": {"r²SCAN": 0.04, "LAK": 0.04, "HSE06": 0.04}}, {"nucleus": "¹⁷O of atom 140", "is": "a hydroxyl's O", "neighbours_(and_how_many_O_each_metal_has)": "Ga at 1.90 Å (4 O), Zn at 2.07 Å (5 O); H at 0.978 Å", "from_the_defect_Å": 0.98, "in_the_perfect_film": "Ga at 1.82 Å (4 O), Zn at 1.93 Å (5 O), In at 2.21 Å (6 O)", "moved_from_there_Å": 0.27, "in_the_perfect_film_in_r²SCAN": {"C_Q_MHz": 5.0, "η": 0.41}, "C_Q_MHz": {"r²SCAN": -5.66, "LAK": -5.87, "HSE06": -5.72}, "η": {"r²SCAN": 0.82, "LAK": 0.73, "HSE06": 0.86}}, {"nucleus": "⁷¹Ga of atom 23", "is": "the most changed metal within 4 Å", "neighbours": "O at 1.85, 1.86, 1.87 and 1.90 Å; nearest metal Zn at 2.85 Å", "from_the_defect_Å": 2.44, "in_the_perfect_film": "O at 1.82, 1.87, 1.89 and 1.90 Å; nearest metal Zn at 2.88 Å", "moved_from_there_Å": 0.13, "in_the_perfect_film_in_r²SCAN": {"C_Q_MHz": -23.2, "η": 0.55}, "C_Q_MHz": {"r²SCAN": -18.3, "LAK": -18.3, "HSE06": -19.1}, "η": {"r²SCAN": 0.66, "LAK": 0.67, "HSE06": 0.65}}], "other_atoms_within_4_Å": {"columns": "the atom (and its neighbours), its distance from the defect in Å, C_Q in MHz in the perfect film in r²SCAN, the same here in r²SCAN, LAK and HSE06, and η here in r²SCAN", "rows": ["O 153 (InGa2) 2.27 5.96 5.09 4.78 5.27 0.31", "O 137 (GaZn2) 2.40 5.44 5.24 4.87 5.41 0.30", "Zn 63 (5 O) 2.59 -23.1 -20.3 -20.7 -20.9 0.76", "O 156 (Ga2Zn) 2.65 5.68 5.72 5.42 5.86 0.45", "Zn 41 (4 O) 2.83 23.7 19.3 20.0 20.0 0.60", "Ga 19 (4 O) 2.83 -10.6 12.9 13.0 13.3 0.97", "In 16 (5 O, was 6 O) 3.01 200 318 317 333 0.33", "O 72 (InGaZn2) 3.07 2.69 -2.95 -2.79 -3.12 0.84", "O 147 (Ga2Zn) 3.13 -4.05 -4.18 -3.92 -4.36 0.44", "Ga 21 (4 O) 3.16 -17.0 -18.2 -18.3 -19.0 0.73", "O 152 (In3Zn) 3.18 2.64 2.70 2.51 2.88 0.57", "O 109 (In2GaZn) 3.23 3.31 2.15 1.96 2.32 0.40", "Zn 42 (4 O) 3.29 26.3 25.9 26.4 26.4 0.83", "O 149 (Ga2Zn) 3.66 -4.07 -3.99 -3.84 -4.17 0.87", "In 11 (6 O) 3.69 94 107 106 114 0.80", "O 138 (InGaZn2) 3.70 4.32 4.26 3.99 4.44 0.36", "O 95 (GaZn2) 3.81 6.13 6.21 5.83 6.37 0.76", "Ga 26 (4 O) 3.84 14.5 18.2 18.1 19.0 0.93", "O 118 (In4) 3.84 4.44 4.37 4.13 4.59 0.39", "O 104 (GaZn2) 3.97 4.70 4.14 3.93 4.25 0.44"]}, "run_times": ["r²SCAN ground state, with core levels and field gradients, in VASP, 2 runs (162 to 163 atoms): 575 to 727 s each on 16 vCPUs (AMD EPYC).", "LAK ground state, with core levels and field gradients, in VASP (163 atoms): 664 s on 16 vCPUs (Intel Xeon).", "HSE06 ground state, with core levels and field gradients, in VASP (163 atoms): 4,260 s on 16 vCPUs (AMD EPYC)."]}